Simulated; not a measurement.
{"formula": "Cs3TlNp3Se8", "space_group": "R-3m", "property": "electric field gradients and quadrupole couplings", "method": {"name": "r²SCAN+rVV10", "program": "dft", "known_error": "In our tests on 74 crystals, none a known magnet or with a U, 83 quadrupole couplings lay typically 10% from the measured ones, but small ones can be far off, and in four salts with nearly degenerate d orbitals Fe's Mössbauer splittings were mostly 1.6 to 3 times too large."}, "notes": ["The gradients are for atoms at rest. Vzz is the tensor's principal value of largest size. A coupling is the size of eQVzz/h, for the isotope's tabulated quadrupole moment Q (Stone, IAEA, INDC(NDS)-0833, 2021). A site's number counts its element's sites in the structure's order.", "Spin–orbit coupling is left out, which can move the gradients at and beside Tl and Np. In our tests it moved some heavy elements' by next to nothing, and Bi's in Bi₂Se₃ by over half.", "We haven't compared a gradient at Tl with measurement, so the known error doesn't cover it.", "The remaining notes are on the crystal's structure and ground state.", "A partly filled 5f shell has several states in r²SCAN, and a calculation can end in one that is up to 0.1 eV per atom above the lowest, with another gap and another ranking of the magnetic orders.", "The ground state's moments on neptunium are the spins alone, without the orbital moments that spin–orbit coupling brings. The real moments on neptunium, and their order, may be quite different, or they may vanish.", "r²SCAN puts the filled 5f levels of neptunium too high and the empty ones too low, so the real gap may be much wider than r²SCAN's.", "The ground state's band edges weren't searched for again with spin–orbit coupling, so its gap with that may be too wide. The ground state's two gaps alone don't show whether spin–orbit coupling has inverted the bands.", "r²SCAN+rVV10 can choose the wrong magnetic order, or give one to a crystal that really has none."], "caution": "Some of these results are doubtful; see the notes after them.", "values": {"sites": {"Cs": {"Vzz_1e21_V_per_m2": -11.5, "asymmetry": 0.72, "Vzz_axis": "along c", "isotope": "133Cs", "quadrupole_coupling_size_MHz": 0.952, "highest_NQR_line_MHz": 0.193}, "Tl": {"Vzz_1e21_V_per_m2": 2.61, "asymmetry": 0.85}, "Np": {"Vzz_1e21_V_per_m2": null}, "Se1": {"Vzz_1e21_V_per_m2": -1.4, "asymmetry": 0.64}, "Se2": {"Vzz_1e21_V_per_m2": 11.2, "asymmetry": 0.32}}}, "structure": {"cell": {"a": 8.53, "c": 24.926}, "sites": [["Cs", "9d", 0.5, 0, 0.5], ["Tl", "3a", 0, 0, 0], ["Np", "9e", 0.5, 0, 0], ["Se", "6c", 0, 0, 0.2708], ["Se", "18h", 0.1578, 0.8422, 0.6045]], "relaxed_in": "r²SCAN+rVV10", "starting_structure": "a calculated one from the Alexandria database"}, "ground_state": {"method": "r²SCAN+rVV10", "program": "dft", "energy_above_hull_meV_per_atom": 39, "magnetic_order": "antiferromagnetic"}, "notes_on_the_results": {"notes": ["In 10²¹ V/m², Vzz comes out as +16.7 (asymmetry 0.21) at Np. That isn't given as a value, since the f shell may be partly filled, and this calculation can't be relied on for which of its orbitals are filled.", "The gradients are those of the magnetic state, whose order, uneven filling of the orbitals or slight distortion can give a site a gradient or an asymmetry that the structure's symmetry forbids. Where it makes a site's atoms differ, the largest is given. Vzz runs from −11.5 to −10.3 at Cs, from +12.1 to +16.7 at Np, from −1.40 to −1.30 at Se1 and from +9.8 to +11.2 at Se2. An NQR line leaves out the hyperfine field of that order, which would split it.", "Where the asymmetry is near 1, Vzz's sign and axis say little.", "The remaining notes are on the crystal's structure and ground state.", "In its magnetic order, a distortion strains the crystal by up to 0.7% and shifts atoms by up to 0.04 Å, which is averaged out in the structure that is given."]}, "run_times": {"this_property": ["r²SCAN+rVV10 single point with electric field gradients (30 atoms, 100 k-points, spin-polarised): 23 min on 16 vCPUs (Intel Xeon)."]}}